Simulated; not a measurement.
{"formula": "Ti2SnS", "space_group": "R3m", "property": "relaxed structure and formation energy", "method": {"name": "r²SCAN", "program": "dft", "known_error": "On compounds other than oxides and halides in our tests, it missed measured formation enthalpies by 0.06 eV per atom and volumes by 1.6% on average. Its competing phases and elements may have used any of our builds. Put on one zero, their energies agreed within 0.13 meV per atom in nine of ten, but about one magnetic run in fifty ended in another state."}, "notes": ["A learned potential took the relaxation's first steps, and DFT finished it. No distortion of lower symmetry was looked for, except any that an order of spins or orbitals brings, so the crystal may be unstable against one.", "The values with spin–orbit coupling rest on a further run, with no atom moved and the spins started along c. All the others leave it out.", "The hull is built from a list of measured and predicted phases of these elements, in the same method. Most of those were relaxed by a learned potential and then loosely by DFT, which in a few left the potential's cell as it was.", "In our tests the cohesive energies of 22 transition metals missed by 0.4 eV per atom on average, and a compound carries its elements' errors in proportion.", "The states at the Fermi level are averaged over about 0.1 eV.", "A label such as Ti1 counts that element's sites, in the structure's order.", "Our list of phases has no other structure of this formula, so none was compared."], "caution": "Some of these results are doubtful; see the notes after them.", "values": {"formation_energy_eV_per_atom": -0.907, "energy_above_hull_meV_per_atom": 109, "cohesive_energy_eV_per_atom": 4.8, "band_gap_eV": 0.0, "states_at_fermi_level_per_eV_per_atom": 0.58, "unenhanced_sommerfeld_coefficient_mJ_per_K2_per_mol_of_atoms": 1.37, "density_g_per_cm3": 5.8, "volume_Å3_per_atom": 17.64, "magnetic_order": "antiferromagnetic", "kind_of_order_is_decided_in_this_method": false, "net_moment_μB_per_formula_unit": 0.0, "formation_energy_with_spin_orbit_eV_per_atom": -0.907, "band_gap_with_spin_orbit_eV": 0.0, "states_at_fermi_level_with_spin_orbit_per_eV_per_atom": 0.58, "dimensions_of_bonding": 3, "is_polar": true, "nearest_neighbours_Å": {"Ti–S": 2.37, "Ti–Sn": 2.88}, "neighbours": {"Ti1": "3 S at 2.37 Å, 3 Sn at 2.88 Å and 9 Ti (3 at 3.28 and 6 at 3.46 Å)", "Ti2": "3 S at 2.39 Å, 3 Sn at 2.93 Å and 9 Ti (3 at 3.28 and 6 at 3.46 Å)", "Sn": "6 Ti (3 at 2.88 and 3 at 2.93 Å) and 6 Sn at 3.46 Å", "S": "6 Ti (3 at 2.37 and 3 at 2.39 Å) [STi₆ octahedron, angles 87 to 93°]"}, "lowest_mixture_of_other_formulas": [{"formula": "Ti5Sn3S", "space_group": "P6_3/mcm", "share_of_atoms": 0.562, "formation_energy_eV_per_atom": -0.705, "structure_is_by_analogy": true}, {"formula": "TiS", "space_group": "P-6m2", "share_of_atoms": 0.375, "formation_energy_eV_per_atom": -1.651, "structure_is_from": "the Materials Project"}, {"formula": "Sn", "share_of_atoms": 0.062}], "energy_above_that_mixture_meV_per_atom": 109}, "structure": {"cell": {"a": 3.456, "c": 20.465}, "sites": [["Ti", "3a", 0, 0, 0], ["Ti", "3a", 0, 0, 0.2063], ["Sn", "3a", 0, 0, 0.435], ["S", "3a", 0, 0, 0.6038]], "relaxed_in": "r²SCAN", "before_relaxation": {"source": "a calculated one from the Alexandria database", "space_group": "R3m", "cell": {"a": 3.452, "c": 20.737}, "sites": [["Ti", "3a", 0, 0, 0], ["Ti", "3a", 0, 0, 0.2077], ["Sn", "3a", 0, 0, 0.4357], ["S", "3a", 0, 0, 0.6042]]}}, "notes_on_the_results": {"notes": ["Through its 3 S, each Ti shares edges with 3 Ti, and corners with 9 Ti (Ti–S–Ti 93 to 180°). That count leaves out Sn.", "The formation energy is relative to ω-Ti (lower in r²SCAN than its usual form), grey Sn and orthorhombic S₈.", "The magnetic order is undecided, since the lowest states are too close to rank with confidence. Only some starts reach its moments, and DFT often gives such a metal moments that the real one lacks, so this one's may not be real."]}, "run_times": {"relaxation_and_ground_state": ["The learned potential PET-MAD, first guess at the structure, which DFT may not use (4 atoms): 14 s on 4 vCPUs (AMD EPYC).", "r²SCAN single point, 12 runs: from 5 s (4 atoms, 500 k-points, light settings) to 23 s (8 atoms, 250 k-points, spin-polarised, light settings) on 4 vCPUs (AMD EPYC), summing to 2.4 min.", "r²SCAN single point (8 atoms, 1,600 k-points, spin-polarised): 18 s on 16 vCPUs (AMD EPYC).", "r²SCAN relaxation (4 atoms, 578 k-points, spin-polarised, 6 steps): 26 s on 4 vCPUs (AMD EPYC).", "r²SCAN relaxation, 2 runs (4 atoms, 3,200 k-points, 4 steps): 11 s and 32 s (spin-polarised) on 16 vCPUs (AMD EPYC).", "r²SCAN single point with band energies (8 atoms, 1,600 k-points, bands at 165 k-points, spin-polarised): 25 s on 16 vCPUs (AMD EPYC).", "r²SCAN single point with density of states (8 atoms, 169 k-points, 1,352-point k-mesh for the density of states, spin-polarised): 10 s on 16 vCPUs (AMD EPYC).", "r²SCAN+SOC single point with density of states (8 atoms, 169 k-points, 1,352-point k-mesh for the density of states): 23 s on 16 vCPUs (AMD EPYC).", "Together these used 44 vCPU-minutes."]}}